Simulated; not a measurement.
{"formula": "Ba2Bi2O5", "space_group": "P4/mmm", "property": "electric field gradients and quadrupole couplings", "method": {"name": "r²SCAN", "program": "dft", "known_error": "In our tests on 74 crystals, 83 quadrupole couplings of various elements lay typically 10% from the measured ones, and within 25% four times in five, though small ones can be far off."}, "notes": ["The gradients are for atoms at rest. Vzz is the tensor's principal value of largest size. A coupling is the size of eQVzz/h, for the isotope's tabulated quadrupole moment Q (Stone, IAEA, INDC(NDS)-0833, 2021, and for Bi arXiv:2503.19488). A site's number counts its element's sites in the structure's order. The gradients are calculated with harder PAW data than usual, which can change the gradients at elements other than Bi by about a tenth.", "Spin–orbit coupling is left out, which can move the gradients at and beside Bi. In our tests it moved some heavy elements' by next to nothing, and Bi's in Bi₂Se₃ by over half."], "caution": "Some of these results are doubtful; see the notes after them.", "values": {"sites": {"Ba1": {"Vzz_1e21_V_per_m2": 1.17, "asymmetry": 0.0, "isotope": "137Ba", "quadrupole_coupling_size_MHz": 6.66, "highest_NQR_line_MHz": 3.33}, "Ba2": {"Vzz_1e21_V_per_m2": -5.7, "asymmetry": 0.0, "isotope": "137Ba", "quadrupole_coupling_size_MHz": 32.5, "highest_NQR_line_MHz": 16.3}, "Bi": {"Vzz_1e21_V_per_m2": -21.3, "asymmetry": 0.0, "Vzz_axis": "along c (towards a neighbouring O)", "isotope": "209Bi", "quadrupole_coupling_size_MHz": 218, "highest_NQR_line_MHz": 36.3}, "O1": {"Vzz_1e21_V_per_m2": 12.3, "asymmetry": 0.0, "isotope": "17O", "quadrupole_coupling_size_MHz": 7.63, "highest_NQR_line_MHz": 2.29}, "O2": {"Vzz_1e21_V_per_m2": 5.04, "asymmetry": 0.07, "isotope": "17O", "quadrupole_coupling_size_MHz": 3.12, "highest_NQR_line_MHz": 0.934}}}, "structure": {"cell": {"a": 4.553, "c": 7.835}, "sites": [["Ba", "1a", 0, 0, 0], ["Ba", "1b", 0, 0, 0.5], ["Bi", "2h", 0.5, 0.5, 0.2677], ["O", "1c", 0.5, 0.5, 0], ["O", "4i", 0, 0.5, 0.263]], "relaxed_in": "r²SCAN", "starting_structure": "a calculated one from the Open Quantum Materials Database"}, "ground_state": {"method": "r²SCAN", "program": "dft", "energy_above_hull_meV_per_atom": 94, "magnetic_order": "none"}, "notes_on_the_results": {"notes": ["By Löwdin's projections, Bi's p orbital along the axis of Vzz holds 0.67 electrons, and the two across it 0.57 each on average. These counts move charge from anions to cations, so they compare only between sites with like neighbours, and to about 0.03 electron. In our tests an imbalance of under 0.2 electron followed the gradient poorly.", "At Ba1, Ba2, O1 and O2, a coarser mesh of k-points may change the gradient by up to a quarter, or by 0.04 × 10²¹ V/m² where it is small.", "The remaining notes are on the crystal's structure and ground state.", "The crystal lies 94 meV per atom above another structure of this formula, one from our own calculations in space group P2_1/m.", "Another structure of this formula, one from the Materials Project in space group P2_1/c, lies 92 meV per atom below the crystal.", "The ground state's bands, in r²SCAN, touch or overlap only slightly, and that functional can close a real gap."]}, "run_times": {"this_property": ["r²SCAN single point with electric field gradients (9 atoms, 2,366 k-points, 800 eV cutoff): 24 s on 16 vCPUs (AMD EPYC).", "r²SCAN single point with electric field gradients (9 atoms, 1,152 k-points, 800 eV cutoff): 46 s on 4 vCPUs (AMD EPYC).", "r²SCAN single point (9 atoms, 512 k-points): 13 s on 4 vCPUs (AMD EPYC).", "Together these used 10 vCPU-minutes."]}}